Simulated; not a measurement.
{"formula": "LiTiVSe4", "space_group": "Cm", "property": "electric field gradients and quadrupole couplings", "method": {"name": "r²SCAN", "program": "dft", "known_error": "In our tests on 74 crystals, none a known magnet or with a U, 83 quadrupole couplings lay typically 10% from the measured ones, but small ones can be far off, and in four salts with nearly degenerate d orbitals Fe's Mössbauer splittings were mostly 1.6 to 3 times too large."}, "notes": ["The gradients are for atoms at rest. Vzz is the tensor's principal value of largest size. A coupling is the size of eQVzz/h, for the isotope's tabulated quadrupole moment Q (Stone, IAEA, INDC(NDS)-0833, 2021). A site's number counts its element's sites in the structure's order.", "The gradients are those of the magnetic state, whose order, uneven filling of the orbitals or slight distortion can give a site a gradient or an asymmetry that the structure's symmetry forbids. Where it makes a site's atoms differ, the largest is given. An NQR line leaves out the hyperfine field of that order, which would split it.", "The remaining notes are on the crystal's structure and ground state.", "r²SCAN can give a metal moments that are too large, or that the real one lacks, and can choose the wrong order."], "caution": "Some of these results are doubtful; see the notes after them.", "values": {"sites": {"Li": {"Vzz_1e21_V_per_m2": 0.02}, "Ti": {"Vzz_1e21_V_per_m2": -1.85, "asymmetry": 0.04, "isotope": "49Ti", "quadrupole_coupling_size_MHz": 11.1, "highest_NQR_line_MHz": 2.37}, "V": {"Vzz_1e21_V_per_m2": -5.97, "asymmetry": 0.31, "Vzz_axis": "at 27° to its shortest bond (to Se)", "isotope": "51V", "quadrupole_coupling_size_MHz": 7.51, "highest_NQR_line_MHz": 1.59}, "Se1": {"Vzz_1e21_V_per_m2": -6.79, "asymmetry": 0.24}, "Se2": {"Vzz_1e21_V_per_m2": -5.44, "asymmetry": 0.19}, "Se3": {"Vzz_1e21_V_per_m2": -3.61, "asymmetry": 0.6}, "Se4": {"Vzz_1e21_V_per_m2": 3.28, "asymmetry": 0.91}}}, "structure": {"cell": {"a": 13.181, "b": 3.586, "c": 6.237, "beta": 82.46}, "sites": [["Li", "2a", 0, 0, 0], ["Ti", "2a", 0.2483, 0, 0.2746], ["V", "2a", 0.7515, 0, 0.7497], ["Se", "2a", 0.1332, 0, 0.6272], ["Se", "2a", 0.3622, 0, -0.1041], ["Se", "2a", 0.6362, 0, 0.1228], ["Se", "2a", 0.8671, 0, 0.3886]], "relaxed_in": "r²SCAN", "starting_structure": "a calculated one, made by putting other elements into a structure from the Materials Project or the Crystallography Open Database and relaxing it with the learned potential PET-OMat"}, "ground_state": {"method": "r²SCAN", "program": "dft", "energy_above_hull_meV_per_atom": 8, "magnetic_order": "ferromagnetic", "kind_of_order_is_decided_in_this_method": false}, "notes_on_the_results": {"notes": ["By Löwdin's projections, V's d orbitals hold 3.69 electrons, and dxy + dx²−y² − (dxz + dyz)/2 − dz² is −0.38, with z along the axis of Vzz. These counts move charge from anions to cations, so they compare only between sites with like neighbours, and to about 0.03 electron. A positive imbalance makes Vzz more positive, but uneven p orbitals, which aren't counted, often outweigh it.", "At Li, Ti, Se1, Se2, Se3 and Se4, a coarser mesh of k-points may change the gradient by up to a quarter, or by 0.04 × 10²¹ V/m² where it is small.", "At Li the asymmetry comes out as 0.02, and 7Li's coupling and highest NQR line as 0.016 and 0.008 MHz. Only Vzz is given as a value, and it shows only that the gradient is near zero, since in a metal so small a one may be mostly the k-mesh's noise.", "Where the asymmetry is near 1, Vzz's sign and axis say little.", "The remaining notes are on the crystal's structure and ground state.", "The crystal's relaxation moved far from the starting structure.", "Started from a learned potential's guess instead, DFT relaxes the crystal into another form, with space group Cm and 20.57 Å³ per atom, which is 15 meV per atom lower, and which the energy above the hull doesn't count.", "The magnetic order is undecided, since the lowest states are too close to rank with confidence.", "The ground state's bands, in r²SCAN, touch or overlap only slightly, and that functional can close a real gap."]}, "run_times": {"this_property": ["r²SCAN single point with electric field gradients, 2 runs (7 atoms, spin-polarised): 3.1 min (1,440 k-points) and 10 min (3,000 k-points) on 16 vCPUs (Intel Xeon).", "r²SCAN single point (7 atoms, 640 k-points, spin-polarised): 2.6 min on 16 vCPUs (Intel Xeon).", "Together these used 4.2 vCPU-hours."]}}